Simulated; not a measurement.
{"formula": "La2PtAuZn4", "space_group": "Amm2", "property": "Bader charges", "method": {"name": "r²SCAN, with Bader's analysis of the density", "program": "our DFT code", "known_error": "In our tests on over 100 crystals, our DFT code's and VASP's mean charges of an element differed by 0.01 e in the median, and by about 0.3 e at most, in perchlorates, where our DFT code's match a calculation with all the electrons."}, "notes": ["A Bader charge is not an oxidation state: in a salt it's usually smaller, and in an alloy it also counts how the atoms share the space.", "Our own script averages the atoms' charges, and gives any maximum of the density on a bond between two like atoms of a non-metal or metalloid to those atoms.", "Electrons between the atoms, as in an electride, count as an atom's unless the density has a maximum there.", "The values leave out spin–orbit coupling."], "values": {"mean_charges_e": {"La": 1.47, "Pt": -1.43, "Au": -1.24, "Zn": -0.07}, "mean_basin_volumes_Å3": {"La": 21.7, "Pt": 25.3, "Au": 24.9, "Zn": 16.9}}, "structure": {"cell": {"a": 7.06, "b": 4.538, "c": 10.065}, "sites": [["La", "2a", 0, 0, 0], ["La", "2b", 0.5, 0, 0.1669], ["Pt", "2a", 0, 0, 0.2872], ["Au", "2b", 0.5, 0, 0.873], ["Zn", "4c", 0.1843, 0, 0.7127], ["Zn", "4c", 0.3091, 0, 0.4499]], "relaxed_in": "r²SCAN", "starting_structure": "a calculated one from the Open Quantum Materials Database"}, "ground_state": {"method": "r²SCAN", "program": "our DFT code", "energy_above_hull_meV_per_atom": 24, "magnetic_order": "none"}, "run_times": {"this_property": ["Our DFT code, r²SCAN single point with Bader charges (8 atoms, 576 k-points): 49 s on 4 vCPUs (AMD EPYC)."]}}